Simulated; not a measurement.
{"formula": "PdSn4", "space_group": "P4/nbm", "property": "optical response and colour of a metal", "method": {"name": "r²SCAN", "program": "dft", "known_error": "In our tests on 21 metals, its reflectance near 633 nm missed the measured one by 4 percentage points in the median, but by 19 to 28 in copper, TiN and AuAl₂, and in an earlier test by 38 in VN."}, "notes": ["The spectrum is that of independent particles, without local fields or spin–orbit coupling. The free electrons' damping isn't calculated, but taken as 0.1 eV. The transitions between bands are smeared by 0.1 eV, and their lifetimes, which would smooth peaks and dips, are left out.", "A reflectance is a flat surface's at normal incidence, and the colour is that of its mirror reflection in daylight. They and ε are means over polarisations. The film is free-standing and has that mean ε, and the sunlight is AM1.5G. The sphere is far smaller than the wavelength, and a value for a range is a mean over photon energy.", "The lowest plasmon is taken as the first energy at which ε₁ rises through zero with an ε₂ under 2, or under 5 if that zero is sharp. The strongest peak of energy loss can lie far higher. Over 8 eV ε₁ often grazes zero, so the plasmon can be many eV wide, and another zero could have counted. Its energy hasn't been tested against measurement.", "The remaining notes are on the crystal's structure and ground state.", "r²SCAN puts grey tin, the reference for Sn, about 0.1 eV per atom too far below white tin, the metal (against the real difference in Mehl et al., arXiv:2010.07168). So a metal's formation energy can be about 0.1 eV too high for each Sn atom, as our fit to measured intermetallics also finds, with a wide scatter. That changes its energy above the hull only where elemental Sn is a competing phase."], "structure": {"origin_choice": 2, "cell": {"a": 6.379, "c": 5.982}, "sites": [["Pd", "2a", 0.25, 0.25, 0], ["Sn", "8m", 0.0629, 0.9371, 0.2637]], "relaxed_in": "r²SCAN", "starting_structure": "a calculated one from the Alexandria database"}, "values": {"unscreened_plasma_energy_of_free_electrons_eV": 5.43, "polarisation_of_plasmon_and_onset": "none, as they are those of the mean ε", "lowest_plasmon_eV": 13.3, "interband_onset_eV": null, "reflectance_percent": {"450 nm": 69, "550 nm": 73, "633 nm": 75, "650 nm": 76}, "permittivity_at_633_nm": {"ε1": -22, "ε2": 26}, "interband_ε2": {"0.5 eV": 88, "0.75 eV": 74, "1 eV": 77, "1.25 eV": 64, "1.5 eV": 47, "2 eV": 24, "3 eV": 14, "5 eV": 5.1}, "plasmonic_quality_−ε1/ε2_at_633_nm": 0.84, "colour_CIELAB": {"L*": 89, "a*": -1, "b*": 3, "C*": 3}, "sunlight_absorbed_by_an_opaque_piece_percent": 25, "daylight_through_a_10_nm_film_percent": 16, "width_of_hyperbolic_range_eV": 0.0, "absorption_of_a_small_sphere_in_water_um2_per_um3": {"400 to 700 nm": 11, "700 to 1350 nm": 2.2}, "mean_interband_ε2_from_800_to_2500_nm": 69}, "ground_state": {"method": "r²SCAN", "program": "dft", "energy_above_hull_meV_per_atom": 73, "magnetic_order": "none"}, "notes_on_the_results": {"notes": ["The free electrons' plasma energy is 5.43 eV (5.4 across c and 5.5 along c). With the transitions between bands, the lowest plasmon lies at 13.30 eV, where the mean ε₁ rises through zero and ε₂, with the free electrons' part, is 0.52.", "The mean ε₂ of the transitions between bands is already over 1 at 0.3 eV, the lowest energy that is looked at, so no onset is given. A clear window, in which it stays under 1 just above the plasmon, is looked for only where the plasmon lies under 5 eV.", "At 633 nm, depending on the polarisation, it reflects 73% across c and 79% along c, a contrast of 6 points.", "The absorption of a small sphere of it in water has no strong, clear peak between 0.5 and 5 eV, but rises to 85 μm² per μm³ by 5 eV. The sphere's plasmon needs ε₁ near −3.5 and a small ε₂.", "The remaining notes are on the crystal's structure and ground state.", "Another structure of this formula, a measured one (COD 1536196) in space group Ccce, lies 17 meV per atom below the crystal."]}, "run_times": {"this_property": ["r²SCAN single point with independent-particle optics (10 atoms, 250 k-points, 154 bands, k·p interpolation between the k-points): 3.8 min on 4 vCPUs (Intel Xeon)."]}}